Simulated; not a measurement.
{"fragment": "N", "formula": "N", "covered_by": "N*, 12 in the cell, or 9.7 a nm²", "face": "tetragonal MoSi₂(112)", "about": "Part of a network of reactions for the thermal atomic layer deposition of MoSi2 on itself. The slab was cut from the crystal at rev-vdW-DF2's lattice (a = 3.215, c = 7.867 Å), and is 8.3 Å thick, with its lowest 57% of atoms held and Si outermost. In rev-vdW-DF2 it had the lowest surface energy of 19 endings of 9 low-index faces that aren't polar, each in its smallest cell, at chemical potentials midway between those of the film's equilibria with its two neighbouring solids. In rev-vdW-DF2's tests of this slab with Cl, CO and an adatom, a finer k-mesh than the energies' moved an energy of adsorption by up to 0.02 eV (1.8%), a wider cell (where the site was the same) by 0.03 eV (2.3%), and more held layers by 0.09 eV (7.4%), where the percentages are of those energies' mean size. Its outer atoms shift off their symmetric places, in patterns that lie within 0.02 eV a cell of one another. The film is taken to be this form of the crystal, though it may grow in another, or be amorphous.", "method": "Plane-wave PAW DFT in our DFT code. rev-vdW-DF2 made the structures and vibrations, from starts that learned potentials proposed, and r²SCAN+rVV10, optB88-vdW and RPBE are single points on those structures. optB88-vdW is close kin to rev-vdW-DF2, so their agreement shows little. RPBE has no dispersion, so it binds large fragments too weakly, to the slab and to each other. A star marks what is adsorbed. Energies are electronic, with no zero-point energy unless they say so. PET-MAD ran with D3 dispersion. The slab is Mo24Si60, with its lowest 48 atoms held, in a cell of 1.24 nm² by 22.5 Å, with a dipole correction. Its k-mesh is 2×2 shifted for structures and 3×3 for energies, which are extrapolated from a Gaussian smearing of 0.2 eV. Each energy had a search for lower electronic states. rev-vdW-DF2's also tested for a magnet, and the other methods have spin only where it found one. In a bond or a structure the slab's atoms are marked (s) and the layer's (l), and z is from the slab's highest atom under the layer alone. Atoms count as bonded within 1.22 times the sum of their covalent radii plus 0.1 Å, and hollows of different stacking aren't told apart. Wavenumbers are with the slab held still, so by the reduced mass the stretch of a bond to one of its atoms is too low, by up to about half where that atom is much the lighter. The layer is held still too, so the stretch of a heavy atom's bond to one of its light atoms can be several times too low. The layer's copies are spectators, and whatever the equation names is added to them. Every structure has that same count, which stay whole on the slab but are arranged anew, and its energy is taken against the layer alone, as its own search arranged it, which needn't be the lowest way. What is added can squeeze the spectators into the rest of a small cell, which can cost more than on a wide face at this coverage. Only a metal atom that is added, bare or in a complex, may bond to spectators, and not if one of its ligands is their like. Any other bond to one counts as another species, and so as another step. Whether such a layer would form, or last at a process's temperature, isn't tested here.", "the_layer_alone_in_rev-vdW-DF2": {"copies_by_their_bonds": {"N to 1 Mo and 2 Si": 8, "N to 3 Si": 2, "N to 1 Mo and 3 Si": 1, "N to 2 Mo and 2 Si": 1}, "it_rebuilds_the_face": "It moves atoms of the slab by up to about 1.6 Å."}, "known_errors": ["Against 9 binding energies of H, O and small molecules on Ru, Rh and Ir, derived from measurements, the mean absolute error was 0.33 eV (29% of the mean size) in rev-vdW-DF2, 0.49 (43%) in r²SCAN+rVV10, 0.33 (29%) in optB88-vdW and 0.29 (25%) in RPBE. In rev-vdW-DF2, all of them were too strong. RPBE's error is mostly that of NH₃ and two alkanes, which it binds too weakly or not at all. In rev-vdW-DF2, 7 differences between them of over 0.2 eV (0.61 on average) were 25% off, and 100% had the right sign. So rev-vdW-DF2 missed our pass mark (0.2 eV and 25%, with differences under 50% off and 85% right in sign). Trends between faces are barely tested. No measured case had a halogen, a precursor or a large ligand, or was on Mo or a compound.", "That check is of clean faces. Among spectators only two values were checked, water's binding among O on Ru and CO's barrier to burning among O on Rh (with 0.44 of a layer, against the measured 0.5), and the mean absolute error was 0.18 eV (20% of the mean size) in rev-vdW-DF2, 0.33 (37%) in r²SCAN+rVV10, 0.18 (21%) in optB88-vdW and 0.27 (30%) in RPBE. These are too few for a pass.", "A lower arrangement may exist. A fragment that is no step's reactant has seldom had such a start.", "Of 161 random states and tops on covered faces, a search twice as long from another seed found one lower by over 0.1 eV for 29 (18%), by 1.12 eV at most, and only a higher one for 25. It found one for 1 of the 2 that had none.", "In 14 random cases with no spin in the narrower cells, VASP's r²SCAN+rVV10 gave the saddles' heights over their two ends within 0.008 eV of this program's on average (1.0% of their mean size), and 0.04 eV at worst."], "search": "The learned potential PET-MAD relaxed 68 starts, and then 32 changes to the lowest. Some were set aside, as it bonded to a spectator (14 starts); two spectators came within bonding distance (3 starts); one of the slab's atoms left its site (2 starts). Another learned potential relaxed the lowest again. DFT relaxed 4 of the proposed structures.", "reaction": "NH3(g) → N* + 1.5 H2(g)", "its_energy_eV": {"covered": {"rev-vdW-DF2": 0.28, "r²SCAN+rVV10": 0.37, "optB88-vdW": 0.16, "RPBE": 0.77, "range": "0.61 eV, 154% of their mean size (0.21 eV without RPBE)", "signs": "agree"}, "clean": {"rev-vdW-DF2": -0.11, "r²SCAN+rVV10": -0.03, "optB88-vdW": -0.22, "RPBE": 0.29}}, "rise_from_the_clean_face_eV": {"rev-vdW-DF2": 0.39, "r²SCAN+rVV10": 0.41, "optB88-vdW": 0.38, "RPBE": 0.49, "range": "0.11 eV, 26% of their mean size (0.03 eV without RPBE)", "signs": "agree"}, "in_rev-vdW-DF2": {"bonded": "N to 1 Mo and 2 Si", "bonded_on_the_clean_face": "N to 1 Mo and 2 Si", "bonds_to_the_slab_Å": {"N1–Si(s)": [1.69, 1.7], "N1–Mo(s)": [2.29]}, "bader_charge_e": -2.02, "work_function_eV": {"the_layer_alone": 4.97, "with_it": 5.05}, "wavenumbers_cm-1": "344 515 863", "to_the_nearest_spectators_Å": ["N1–N(l) 2.86", "N1–N(l) 2.86", "N1–N(l) 4.05"], "structure_Å": "N1 0.00 0.00 -0.23; Mo(s) -1.45 -0.42 -1.95; Si(s) 0.88 -1.08 -1.19; Si(s) 0.10 1.67 -0.49; N(l) -1.43 2.46 0.06; N(l) 1.95 -2.08 -0.37; N(l) 4.04 -0.03 0.03"}, "doubts": ["Some of these results are doubtful; see the notes after them."], "notes_on_the_results": {"doubts": ["N*, with the layer, moves an atom of the slab by about 1.66 Å, so it doesn't simply lie on the face as that was cut.", "N* on the clean face moves distant atoms of the slab by up to 0.46 Å, so its energy may include a change of the face itself."]}, "run_times": ["a search for a fragment's layers with the learned potential PET-MAD (102 atoms): 1,936 s on 16 vCPUs (AMD EPYC).", "anneals by molecular dynamics, and relaxations with a learned potential, and not DFT (96 atoms): 38 s on one shared H100.", "relaxations with a learned potential, and not DFT, 2 runs (96 to 97 atoms): 2 s each on one shared H100.", "rev-vdW-DF2 relaxation of a slab in our DFT code, 9 runs (96 to 97 atoms): 81 to 153 s each on 16 vCPUs (AMD EPYC, Intel Xeon).", "rev-vdW-DF2 single point on a slab in our DFT code, with a search for lower electronic states, 6 runs (96 to 97 atoms): 33 to 483 s each on 16 vCPUs (AMD EPYC, Intel Xeon).", "a search for a fragment's poses with the learned potential PET-MAD (85 atoms): 90 s on 16 vCPUs (AMD EPYC).", "a search for a fragment's poses among spectators with the learned potential PET-MAD (97 atoms): 427 s on 16 vCPUs (AMD EPYC).", "r²SCAN+rVV10 single point on a slab in our DFT code, with a search for lower electronic states, 3 runs (96 to 97 atoms): 101 to 227 s each on 16 vCPUs (AMD EPYC, Intel Xeon).", "optB88-vdW single point on a slab in our DFT code, with a search for lower electronic states, 3 runs (96 to 97 atoms): 46 to 99 s each on 16 vCPUs (AMD EPYC, Intel Xeon).", "RPBE single point on a slab in our DFT code, with a search for lower electronic states, 3 runs (96 to 97 atoms): 31 to 57 s each on 16 vCPUs (AMD EPYC, Intel Xeon).", "rev-vdW-DF2 force constants of an adsorbate by finite differences in our DFT code (97 atoms): 69 s on 16 vCPUs (AMD EPYC)."]}